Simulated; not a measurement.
{"formula": "K4P2S6·4H2O", "space_group": "P2_1/c", "property": "surface energy and band edges", "of": {"face": "(0 0 1)", "termination": "2 H, with SO at 0.42 Å and S at 1.00 Å beneath it as cut"}, "method": {"name": "r²SCAN on a slab, with HSE06 for the band edges that are marked so", "program": "dft", "known_error": "In our tests on ten faces, ionisation energies were on average 0.4 eV off in HSE06 and 0.8 in r²SCAN, and up to 1.1 and 1.7 too low (MgO), and seven faces' affinities 0.3 and 0.4 eV off on average, and up to 0.9 and 1.2; the surface energy is untested."}, "notes": ["The band edges are the crystal's own, and leave out the face's states in the gap.", "The cut isn't flat, but goes round some atoms.", "The cut breaks 6.7 K–S (3.34 to 3.44 Å) and 2.2 K–O (2.76 Å) bonds per nm², besides 8.9 H···S (2.21 to 2.50 Å) hydrogen bonds, for the two new faces together.", "The slab is bare and stoichiometric. A learned potential (PET-OMat) chose its cut and starting positions, from which r²SCAN relaxed it, with its middle held. A reconstruction may have been missed.", "The remaining notes are on the crystal's structure and ground state.", "The gap in r²SCAN is typically 20 to 30% too narrow, by our tests."], "caution": "Some of these results are doubtful; see the notes after them.", "values": {"surface_energy_J_per_m2": 0.27, "ionisation_energy_eV": 5.09, "electron_affinity_eV": 1.77, "ionisation_energy_hse06_eV": 5.55, "electron_affinity_hse06_eV": 1.5, "gap_at_face_eV": 3.21, "filled_surface_states_above_valence_top_eV": 0.11, "tensile_surface_stress_averaged_over_directions_N_per_m": 0.2, "outer_atoms_move_out_from_slab_middle_A": {"H": {"least": -0.68, "greatest": 0.16}}}, "structure": {"cell": {"a": 7.919, "b": 11.332, "c": 11.64, "beta": 129.11}, "sites": [["K", "4e", -0.0002, 0.2255, 0.4003], ["K", "4e", 0.4806, 0.6514, 0.5303], ["H", "4e", 0.087, 0.004, 0.9153], ["H", "4e", 0.1351, 0.0128, 0.71], ["H", "4e", 0.2312, 0.0536, 0.0765], ["H", "4e", 0.3289, 0.5132, 0.2129], ["P", "4e", 0.3583, 0.5348, 0.8865], ["O", "4e", 0.2165, 0.0517, 0.9865], ["O", "4e", 0.2669, 0.5359, 0.26], ["S", "4e", 0.1603, 0.6236, 0.9109], ["S", "4e", 0.2108, 0.1105, 0.2563], ["S", "4e", 0.4869, 0.6445, 0.8225]], "relaxed_in": "r²SCAN", "starting_structure": "a calculated one from the Materials Project", "slab": {"atoms": 144, "thickness_A": 27.1, "surface_cell": {"a": 7.92, "b": 11.33, "gamma": 90.0}}}, "ground_state": {"method": "r²SCAN", "program": "dft", "energy_above_hull_meV_per_atom": 7, "magnetic_order": "none"}, "notes_on_the_results": {"notes": ["Relaxing moves K atoms by up to 2.2 Å, so the values are of a face that has rearranged, and may no longer end as it was cut.", "Another cut of this face gives 0.27 J/m²."]}, "run_times": {"this_property": ["The learned potential PET-OMat, first guess at the structure, which DFT may not use (48 atoms): 12 s on 4 vCPUs (AMD EPYC).", "The learned potential PET-OMat, screening and relaxations of candidate slabs, 4 runs: from 3.3 min (at most 128 atoms, 1 face) to 14 min (at most 128 atoms, 9 faces) on 16 vCPUs (AMD EPYC), summing to 34 min.", "r²SCAN relaxation in a fixed cell, 8 runs (6 k-points, cell with vacuum): from 31 s (48 atoms, 8 steps) to 2.3 min (96 atoms, 16 steps) on 16 vCPUs, summing to 12 min.", "r²SCAN single point, 14 runs: from 9 s (48 atoms, 3×3×3 k-mesh) to 66 s (144 atoms, 6 k-points, cell with vacuum) on 16 vCPUs, summing to 7.1 min.", "r²SCAN single point (48 atoms, 4 k-points, cell with vacuum): 51 s on 4 vCPUs (Intel Xeon).", "r²SCAN single point with band energies, 5 runs: from 6 s (48 atoms, 12 k-points, bands at 1 k-point) to 2.7 min (144 atoms, 6 k-points, bands at 14 k-points, cell with vacuum) on 16 vCPUs, summing to 9.3 min.", "r²SCAN single point with band energies (48 atoms, 8 k-points, bands at 1 k-point): 30 s on 4 vCPUs (Intel Xeon).", "HSE06 single point with band energies (48 atoms, 8 k-points, bands at 2 k-points): 23 s on 32 vCPUs (AMD EPYC).", "HSE06 single point, 4 runs (cell with vacuum): from 30 s (48 atoms, 4 k-points) to 2.4 min (96 atoms, 4 k-points) on 16 vCPUs (AMD EPYC), summing to 6.5 min.", "Together these used 19 vCPU-hours.", "These runs were for 4 cuts of its faces together."]}}